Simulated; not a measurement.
{"material": "Au(001) on LaGaO₃(010) (orthorhombic perovskite structure)", "family": "metal films on oxides and halides", "design": {"metal": "Au(001)", "substrate": "LaGaO3(010)"}, "interface": "Au(001) on LaGaO₃(010) (orthorhombic perovskite structure)", "metal_structure": "fcc", "model": "A clean film on a clean face, at 0 K. It is strained to a common cell with at least six of its atoms to a layer, and never to a smaller one or a multiple of that, even where the two lattices match, so it usually meets the face at many different sites. The work of adhesion is the work to part them, or twice the metal's surface energy if that is less. The contact angle follows from it by the Young–Dupré equation.", "method": "r²SCAN+rVV10 with PAW, in the DFT code. The learned potential PET-MAD searched for the face's reconstruction and the film's placing, and DFT relaxed the lowest that it found, with the ceramic's lower half held and the film's outer layers rigid. There is no dipole correction. The film was laid on two reconstructions. The first is from a search of the face's smallest cell, and the second is the lowest that fits this cell from further searches, of larger cells too. The work is counted from the more stable interface, which is the second, to the lower of the two bare slabs and of the two free films. The structures, the distances and the work before the sides relax are that interface's. The ceramic's surface energy is that of the lowest reconstruction that PET-MAD found in short searches of the face's smallest cell and of larger ones, by r²SCAN+rVV10, with its own PAW datasets and a smooth cutoff centred on 540 eV. It was relaxed on the slab's top, and the underside's share was taken off, so that the value is for a slab with it on both faces. A longer search might lower it. The metal's surface energy is for the film's own strain, by r²SCAN+rVV10, with its own PAW datasets and a smooth cutoff centred on 420 eV. The crystal was strained in the plane as the film is, and its planes' spacing was relaxed. A slab of eight such planes, with one cell in the plane and so no room to reconstruct, was relaxed, and counted from that crystal. With no strain that method gives 1.38 J/m², against 1.39 at 450 eV in the DFT code. Each material's crystal and the ceramic's surface energy were calculated once beforehand, and aren't among this design's timed runs. The crystals are from the DFT code.", "check_against_measurements": {"summary": "The work of adhesion was compared with published wetting, mostly read at second hand (Harding 1970, Ogino 1973, Li 1992, Gladkikh 2015, and others). Nearly all is of liquid drops, whose works were divided by 0.78, the median ratio of the liquids' measured tensions to the calculated surface energies. On 46 pairs, changes were 0.73 J/m² off, against 0.84 for predicting none, but changes of substrate alone were no better than predicting none, and Fe, Co and Ni on silica came out about 1 J/m² too low. So the least change is supported only for a change of metal. A single contact angle, fitted to all pairs, does better, at 0.60. Pairs that reacted in the laboratory were left out, though some are allowed here, such as Ti on MgO. The angle was not scored, and the height and the barrier are unchecked. Three pairs that were found later, on Y₂O₃ and BaTiO₃, were missed by 0.4 to 0.6 J/m², and leave those figures nearly as they are. Only 16 of the listed crystals were compared, so the rest are unchecked, as are films of Sb, Bi and compounds.", "properties": {"work of adhesion": {"bar": "missed, with an error in a change of 0.73 J/m² where at most 0.45 was allowed, and 73% of signs right where 80% were needed", "least_change_taken_as_resolved": "0.8 J/m²"}}, "failed": {"a work of adhesion's change between two substrates": "an error in a change of 0.68 J/m², against a bar of 0.45 and 0.60 for predicting no change"}}, "warnings": ["This face is polar, so half of its outermost plane was moved to the slab's other side. A real one may be compensated otherwise."], "caution": "Some of these results are doubtful; see the notes after them.", "work_of_adhesion_J_per_m2": 0.73, "work_to_part_J_per_m2": 0.73, "work_to_part_before_sides_relax_J_per_m2": 1.02, "work_to_part_by_PET_MAD_J_per_m2": 0.38, "given_back_as_sides_relax_J_per_m2": {"film": 0.17, "ceramic": 0.13}, "contact_angle_degrees": 121, "metal_surface_energy_J_per_m2": 1.5, "ceramic_surface_energy_mean_of_both_faces_J_per_m2": 1.6, "first_layer_above_highest_ceramic_atom_angstrom": 1.95, "first_layer_to_nearest_ceramic_atom": {"Au–Ga": {"least_angstrom": 2.56, "mean_angstrom": 3.48, "film_atoms": 13, "film_atoms_near_the_least": 4, "near_means_within_angstrom": 0.35}, "Au–O": {"least_angstrom": 2.17, "mean_angstrom": 2.92, "film_atoms": 13, "film_atoms_near_the_least": 5, "near_means_within_angstrom": 0.35}, "Au–La": {"least_angstrom": 3.47, "mean_angstrom": 4.26, "film_atoms": 13, "film_atoms_near_the_least": 3, "near_means_within_angstrom": 0.35}}, "in_the_top_angstrom_of_a_cell_of_the_bare_face": "8 O and 4 Ga, over the 4 cells that the film spans, for the reconstruction under the film", "area_angstrom2": 120.7, "film_principal_strains": [0.0537, 0.0486], "angle_as_laid_between_film_shortest_in_plane_bond_and_face_shortest_repeat_degrees": 33.6, "k_mesh": [3, 3, 1], "electron_barrier_with_HSE06_edges_eV": 2.65, "ceramic_HSE06_gap_on_its_mesh_eV": 5.54, "barrier_range_over_the_middle_atoms_eV": 0.21, "barrier_definition": "The bulk's HSE06 conduction edge, lined up on the electrostatic potential at the slab's middle atoms, less the slab's r²SCAN+rVV10 Fermi level. The range is the span of those atoms' line-ups. That span is between single sites of a thin, relaxed slab, and isn't the mean's error. In 173 test designs the innermost atoms alone moved the mean by at most about 0.25 eV.", "crystals": ["LaGaO₃ is indexed in Pnma, with a = 5.481 Å, b = 7.755 Å, c = 5.508 Å, as DFT relaxed it. It started from the Crystallography Open Database's entry 1526869, which PET-MAD relaxed first."], "structure_relaxed_by_PET_MAD": {"cell_angstrom": [[0.0, 10.962, 0.0], [-11.015, 0.0, 0.0], [0.0, 0.0, 34.848]], "elements": ["Ga", "Ga", "Ga", "Ga", "O", "O", "O", "O", "O", "O", "O", "O", "La", "La", "La", "La", "La", "La", "La", "La", "O", "O", "O", "O", "O", "O", "O", "O", "O", "O", "O", "O", "O", "O", "O", "O", "Ga", "Ga", "Ga", "Ga", "Ga", "Ga", "Ga", "Ga", "O", "O", "O", "O", "O", "O", "O", "O", "La", "La", "La", "La", "La", "La", "La", "La", "O", "O", "O", "O", "O", "O", "O", "O", "O", "O", "O", "O", "O", "O", "O", "O", "Ga", "Ga", "Ga", "Ga", "Ga", "Ga", "Ga", "Ga", "O", "O", "O", "O", "O", "O", "O", "O", "La", "La", "La", "La", "La", "La", "La", "La", "O", "O", "O", "O", "O", "O", "O", "O", "O", "O", "O", "O", "O", "O", "O", "O", "Ga", "Ga", "Ga", "Ga", "Ga", "Ga", "Ga", "Ga", "O", "O", "O", "O", "O", "O", "O", "O", "La", "La", "La", "La", "La", "La", "La", "La", "O", "O", "O", "O", "O", "O", "O", "O", "O", "O", "O", "O", "O", "O", "O", "O", "Ga", "Ga", "Ga", "Ga", "Au", "Au", "Au", "Au", "Au", "Au", "Au", "Au", "Au", "Au", "Au", "Au", "Au", "Au", "Au", "Au", "Au", "Au", "Au", "Au", "Au", "Au", "Au", "Au", "Au", "Au", "Au", "Au", "Au", "Au", "Au", "Au", "Au", "Au", "Au", "Au", "Au", "Au", "Au", "Au", "Au", "Au", "Au", "Au", "Au", "Au", "Au", "Au", "Au", "Au", "Au", "Au"], "positions_angstrom": [[-3.056, 3.01, 5.793], [-8.564, 3.01, 5.793], [-3.056, 8.492, 5.793], [-8.564, 8.492, 5.793], [-4.305, 1.822, 6.017], [-9.812, 1.822, 6.017], [-4.305, 7.303, 6.017], [-9.812, 7.303, 6.017], [-2.626, 4.64, 5.5], [-8.134, 4.64, 5.5], [-2.626, 10.121, 5.5], [-8.134, 10.121, 5.5], [-2.765, 0.199, 7.557], [-8.273, 0.199, 7.557], [-2.765, 5.68, 7.557], [-8.273, 5.68, 7.557], [-5.513, 2.88, 7.788], [-0.005, 2.88, 7.788], [-5.513, 8.361, 7.788], [-0.005, 8.361, 7.788], [-0.364, 5.332, 7.71], [-5.872, 5.332, 7.71], [-0.364, 10.813, 7.71], [-5.872, 10.813, 7.71], [-2.316, 2.702, 7.572], [-7.824, 2.702, 7.572], [-2.316, 8.183, 7.572], [-7.824, 8.183, 7.572], [-3.9, 4.293, 9.303], [-9.407, 4.293, 9.303], [-3.9, 9.774, 9.303], [-9.407, 9.774, 9.303], [-4.266, 1.566, 9.35], [-9.774, 1.566, 9.35], [-4.266, 7.047, 9.35], [-9.774, 7.047, 9.35], [-2.745, 2.762, 9.644], [-8.252, 2.762, 9.644], [-2.745, 8.243, 9.644], [-8.252, 8.243, 9.644], [-11.01, 0.006, 9.578], [-5.502, 0.006, 9.578], [-11.01, 5.487, 9.578], [-5.502, 5.487, 9.578], [-1.515, 1.257, 9.857], [-7.022, 1.257, 9.857], [-1.515, 6.738, 9.857], [-7.022, 6.738, 9.857], [-1.212, 3.942, 9.954], [-6.719, 3.942, 9.954], [-1.212, 9.423, 9.954], [-6.719, 9.423, 9.954], [-2.72, 5.378, 11.526], [-8.227, 5.378, 11.526], [-2.72, 10.859, 11.526], [-8.227, 10.859, 11.526], [-0.019, 2.624, 11.596], [-5.526, 2.624, 11.596], [-0.019, 8.105, 11.596], [-5.526, 8.105, 11.596], [-5.131, 0.049, 11.536], [-10.639, 0.049, 11.536], [-5.131, 5.53, 11.536], [-10.639, 5.53, 11.536], [-3.13, 2.786, 11.57], [-8.638, 2.786, 11.57], [-3.13, 8.267, 11.57], [-8.638, 8.267, 11.57], [-1.256, 3.988, 13.217], [-6.764, 3.988, 13.217], [-1.256, 9.469, 13.217], [-6.764, 9.469, 13.217], [-1.498, 1.247, 13.217], [-7.005, 1.247, 13.217], [-1.498, 6.728, 13.217], [-7.005, 6.728, 13.217], [0.0, 0.0, 13.499], [-5.508, 0.0, 13.499], [0.0, 5.481, 13.499], [-5.508, 5.481, 13.499], [-2.754, 2.74, 13.499], [-8.261, 2.74, 13.499], [-2.754, 8.222, 13.499], [-8.261, 8.222, 13.499], [-4.231, 1.474, 13.774], [-9.737, 1.476, 13.78], [-4.231, 6.957, 13.78], [-9.739, 6.958, 13.774], [-4.04, 4.218, 13.767], [-9.546, 4.218, 13.768], [-4.04, 9.697, 13.764], [-9.546, 9.7, 13.768], [-2.758, 0.009, 15.408], [-8.293, -0.002, 15.45], [-2.755, 5.49, 15.417], [-8.304, 5.477, 15.467], [-5.514, 2.75, 15.422], [-10.988, 2.745, 15.46], [-5.512, 8.23, 15.427], [-10.983, 8.215, 15.457], [-0.324, 5.538, 15.46], [-5.899, 5.537, 15.447], [-0.34, 0.06, 15.46], [-5.882, 0.048, 15.446], [-2.387, 2.783, 15.439], [-7.927, 2.807, 15.465], [-2.373, 8.29, 15.441], [-7.937, 8.274, 15.461], [-4.363, 4.006, 17.07], [-9.826, 3.941, 17.167], [-4.351, 9.477, 17.107], [-9.825, 9.439, 17.156], [-3.899, 1.24, 17.107], [-9.451, 1.213, 17.155], [-3.912, 6.758, 17.073], [-9.466, 6.694, 17.189], [-2.785, 2.856, 17.371], [-8.274, 2.784, 17.444], [-2.765, 8.33, 17.374], [-8.277, 8.267, 17.434], [-11.0, 0.061, 17.418], [-5.498, 0.111, 17.381], [-11.003, 5.511, 17.438], [-5.501, 5.592, 17.38], [-1.149, 1.673, 17.712], [-6.661, 1.661, 17.619], [-1.148, 7.148, 17.7], [-6.676, 7.145, 17.618], [-1.604, 4.401, 17.586], [-7.139, 4.427, 17.746], [-1.581, 9.878, 17.63], [-7.117, 9.89, 17.705], [-2.627, 5.754, 19.295], [-8.359, 5.682, 19.48], [-2.658, 0.304, 19.281], [-8.311, 0.127, 19.428], [-10.931, 2.857, 19.418], [-5.675, 3.071, 19.328], [-10.969, 8.432, 19.362], [-5.587, 8.484, 19.279], [-5.087, 0.07, 19.298], [-10.676, 10.861, 19.365], [-5.012, 5.657, 19.26], [-10.716, 5.309, 19.388], [-3.218, 2.889, 19.259], [-8.573, 2.562, 19.391], [-3.152, 8.364, 19.302], [-8.602, 8.147, 19.38], [-1.503, 1.926, 21.0], [-6.757, 4.638, 20.891], [-1.499, 7.328, 21.004], [-6.72, 10.049, 21.072], [-3.489, 10.131, 21.348], [-4.712, 1.88, 21.283], [-3.52, 4.653, 21.328], [-4.729, 7.382, 21.318], [-3.052, 8.298, 21.297], [-5.162, 0.055, 21.285], [-3.083, 2.834, 21.231], [-5.19, 5.556, 21.269], [-7.492, 13.843, 23.442], [-8.388, 6.74, 23.329], [-9.959, 4.324, 23.313], [-9.336, 11.836, 22.999], [-10.618, 9.43, 22.97], [-10.876, 6.76, 22.327], [-14.368, 3.48, 23.763], [-11.828, 13.077, 23.329], [-13.301, 10.131, 23.491], [-15.088, 7.791, 23.718], [-5.886, 5.36, 23.745], [-16.259, 12.037, 23.695], [-7.721, 9.499, 22.993], [-5.529, 3.184, 25.5], [-6.468, 7.653, 25.226], [-8.081, 4.875, 25.46], [-7.376, 11.476, 25.275], [-9.005, 9.033, 25.326], [-10.599, 6.553, 25.244], [-12.15, 4.124, 25.305], [-9.763, 13.308, 25.368], [-11.355, 10.829, 25.324], [-12.941, 8.157, 25.369], [-14.683, 5.699, 25.442], [-13.879, 12.304, 25.352], [-15.672, 9.943, 25.368], [-7.609, 13.724, 27.298], [-8.457, 6.978, 27.298], [-10.151, 4.448, 27.298], [-9.304, 11.194, 27.298], [-10.999, 8.664, 27.298], [-12.693, 6.134, 27.298], [-14.388, 3.605, 27.298], [-11.846, 12.88, 27.298], [-13.54, 10.351, 27.298], [-15.235, 7.821, 27.298], [-5.915, 5.291, 27.298], [-16.082, 12.037, 27.298], [-6.762, 9.507, 27.298], [-5.491, 3.183, 29.348], [-6.338, 7.399, 29.348], [-8.033, 4.87, 29.348], [-7.186, 11.615, 29.348], [-8.88, 9.086, 29.348], [-10.575, 6.556, 29.348], [-12.27, 4.026, 29.348], [-9.728, 13.302, 29.348], [-11.422, 10.772, 29.348], [-13.117, 8.242, 29.348], [-14.811, 5.713, 29.348], [-13.964, 12.459, 29.348], [-15.659, 9.929, 29.348]]}, "structure_relaxed_by_DFT": {"cell_angstrom": [[0.0, 10.962, 0.0], [-11.015, 0.0, 0.0], [0.0, 0.0, 34.848]], "elements": ["Ga", "Ga", "Ga", "Ga", "O", "O", "O", "O", "O", "O", "O", "O", "La", "La", "La", "La", "La", "La", "La", "La", "O", "O", "O", "O", "O", "O", "O", "O", "O", "O", "O", "O", "O", "O", "O", "O", "Ga", "Ga", "Ga", "Ga", "Ga", "Ga", "Ga", "Ga", "O", "O", "O", "O", "O", "O", "O", "O", "La", "La", "La", "La", "La", "La", "La", "La", "O", "O", "O", "O", "O", "O", "O", "O", "O", "O", "O", "O", "O", "O", "O", "O", "Ga", "Ga", "Ga", "Ga", "Ga", "Ga", "Ga", "Ga", "O", "O", "O", "O", "O", "O", "O", "O", "La", "La", "La", "La", "La", "La", "La", "La", "O", "O", "O", "O", "O", "O", "O", "O", "O", "O", "O", "O", "O", "O", "O", "O", "Ga", "Ga", "Ga", "Ga", "Ga", "Ga", "Ga", "Ga", "O", "O", "O", "O", "O", "O", "O", "O", "La", "La", "La", "La", "La", "La", "La", "La", "O", "O", "O", "O", "O", "O", "O", "O", "O", "O", "O", "O", "O", "O", "O", "O", "Ga", "Ga", "Ga", "Ga", "Au", "Au", "Au", "Au", "Au", "Au", "Au", "Au", "Au", "Au", "Au", "Au", "Au", "Au", "Au", "Au", "Au", "Au", "Au", "Au", "Au", "Au", "Au", "Au", "Au", "Au", "Au", "Au", "Au", "Au", "Au", "Au", "Au", "Au", "Au", "Au", "Au", "Au", "Au", "Au", "Au", "Au", "Au", "Au", "Au", "Au", "Au", "Au", "Au", "Au", "Au", "Au"], "positions_angstrom": [[-3.056, 3.01, 5.793], [-8.564, 3.01, 5.793], [-3.056, 8.492, 5.793], [-8.564, 8.492, 5.793], [-4.305, 1.822, 6.017], [-9.812, 1.822, 6.017], [-4.305, 7.303, 6.017], [-9.812, 7.303, 6.017], [-2.626, 4.64, 5.5], [-8.134, 4.64, 5.5], [-2.626, 10.121, 5.5], [-8.134, 10.121, 5.5], [-2.765, 0.199, 7.557], [-8.273, 0.199, 7.557], [-2.765, 5.68, 7.557], [-8.273, 5.68, 7.557], [-5.513, 2.88, 7.788], [-0.005, 2.88, 7.788], [-5.513, 8.361, 7.788], [-0.005, 8.361, 7.788], [-0.364, 5.332, 7.71], [-5.872, 5.332, 7.71], [-0.364, 10.813, 7.71], [-5.872, 10.813, 7.71], [-2.316, 2.702, 7.572], [-7.824, 2.702, 7.572], [-2.316, 8.183, 7.572], [-7.824, 8.183, 7.572], [-3.9, 4.293, 9.303], [-9.407, 4.293, 9.303], [-3.9, 9.774, 9.303], [-9.407, 9.774, 9.303], [-4.266, 1.566, 9.35], [-9.774, 1.566, 9.35], [-4.266, 7.047, 9.35], [-9.774, 7.047, 9.35], [-2.745, 2.762, 9.644], [-8.252, 2.762, 9.644], [-2.745, 8.243, 9.644], [-8.252, 8.243, 9.644], [-11.01, 0.006, 9.578], [-5.502, 0.006, 9.578], [-11.01, 5.487, 9.578], [-5.502, 5.487, 9.578], [-1.515, 1.257, 9.857], [-7.022, 1.257, 9.857], [-1.515, 6.738, 9.857], [-7.022, 6.738, 9.857], [-1.212, 3.942, 9.954], [-6.719, 3.942, 9.954], [-1.212, 9.423, 9.954], [-6.719, 9.423, 9.954], [-2.72, 5.378, 11.526], [-8.227, 5.378, 11.526], [-2.72, 10.859, 11.526], [-8.227, 10.859, 11.526], [-0.019, 2.624, 11.596], [-5.526, 2.624, 11.596], [-0.019, 8.105, 11.596], [-5.526, 8.105, 11.596], [-5.131, 0.049, 11.536], [-10.639, 0.049, 11.536], [-5.131, 5.53, 11.536], [-10.639, 5.53, 11.536], [-3.13, 2.786, 11.57], [-8.638, 2.786, 11.57], [-3.13, 8.267, 11.57], [-8.638, 8.267, 11.57], [-1.256, 3.988, 13.217], [-6.764, 3.988, 13.217], [-1.256, 9.469, 13.217], [-6.764, 9.469, 13.217], [-1.498, 1.247, 13.217], [-7.005, 1.247, 13.217], [-1.498, 6.728, 13.217], [-7.005, 6.728, 13.217], [0.0, 0.0, 13.499], [-5.508, 0.0, 13.499], [0.0, 5.481, 13.499], [-5.508, 5.481, 13.499], [-2.754, 2.74, 13.499], [-8.261, 2.74, 13.499], [-2.754, 8.222, 13.499], [-8.261, 8.222, 13.499], [-4.236, 1.481, 13.769], [-9.742, 1.483, 13.775], [-4.234, 6.963, 13.77], [-9.742, 6.964, 13.767], [-4.034, 4.222, 13.763], [-9.541, 4.222, 13.766], [-4.035, 9.703, 13.761], [-9.542, 9.706, 13.762], [-2.754, 0.012, 15.4], [-8.288, -0.001, 15.437], [-2.747, 5.497, 15.397], [-8.295, 5.481, 15.448], [-5.515, 2.755, 15.412], [-10.99, 2.745, 15.451], [-5.516, 8.235, 15.408], [-10.986, 8.221, 15.444], [-0.329, 5.542, 15.449], [-5.897, 5.534, 15.434], [-0.342, 0.057, 15.452], [-5.887, 0.055, 15.439], [-2.38, 2.78, 15.431], [-7.923, 2.798, 15.454], [-2.367, 8.286, 15.432], [-7.936, 8.281, 15.45], [-4.363, 4.004, 17.066], [-9.815, 3.954, 17.152], [-4.357, 9.474, 17.076], [-9.822, 9.438, 17.153], [-3.898, 1.246, 17.099], [-9.458, 1.216, 17.139], [-3.903, 6.75, 17.06], [-9.468, 6.7, 17.159], [-2.774, 2.858, 17.35], [-8.274, 2.779, 17.418], [-2.766, 8.336, 17.359], [-8.276, 8.263, 17.415], [-11.001, 0.053, 17.407], [-5.494, 0.108, 17.365], [-11.003, 5.519, 17.416], [-5.495, 5.598, 17.353], [-1.144, 1.677, 17.696], [-6.666, 1.658, 17.611], [-1.144, 7.158, 17.687], [-6.671, 7.15, 17.579], [-1.6, 4.412, 17.56], [-7.127, 4.418, 17.701], [-1.592, 9.892, 17.608], [-7.123, 9.891, 17.692], [-2.644, 5.743, 19.256], [-8.348, 5.617, 19.423], [-2.643, 0.3, 19.265], [-8.324, 0.132, 19.395], [-10.932, 2.861, 19.398], [-5.647, 3.06, 19.281], [-10.94, 8.392, 19.352], [-5.612, 8.474, 19.255], [-5.075, 0.064, 19.265], [-10.684, 10.855, 19.361], [-5.044, 5.669, 19.236], [-10.722, 5.329, 19.372], [-3.191, 2.916, 19.236], [-8.58, 2.587, 19.372], [-3.171, 8.367, 19.27], [-8.583, 8.112, 19.371], [-1.499, 1.933, 20.964], [-6.76, 4.607, 20.861], [-1.52, 7.326, 20.954], [-6.727, 10.076, 21.019], [-3.501, 10.123, 21.316], [-4.68, 1.87, 21.236], [-3.544, 4.658, 21.293], [-4.746, 7.377, 21.287], [-3.073, 8.294, 21.234], [-5.16, 0.061, 21.227], [-3.072, 2.853, 21.192], [-5.214, 5.555, 21.232], [-7.549, 13.765, 23.394], [-8.464, 6.764, 23.289], [-9.98, 4.294, 23.238], [-9.36, 11.724, 22.976], [-10.664, 9.328, 22.941], [-11.017, 6.656, 22.355], [-14.344, 3.525, 23.686], [-11.822, 13.033, 23.269], [-13.316, 10.176, 23.434], [-15.092, 7.816, 23.635], [-5.91, 5.398, 23.694], [-16.237, 12.06, 23.614], [-7.699, 9.447, 22.916], [-5.53, 3.206, 25.36], [-6.476, 7.703, 25.072], [-8.081, 4.863, 25.332], [-7.345, 11.456, 25.156], [-9.005, 9.035, 25.221], [-10.599, 6.538, 25.156], [-12.148, 4.116, 25.205], [-9.746, 13.302, 25.254], [-11.344, 10.831, 25.219], [-12.925, 8.148, 25.223], [-14.698, 5.715, 25.333], [-13.877, 12.333, 25.238], [-15.658, 9.958, 25.264], [-7.601, 13.727, 27.125], [-8.449, 6.981, 27.125], [-10.143, 4.451, 27.125], [-9.296, 11.197, 27.125], [-10.991, 8.668, 27.125], [-12.685, 6.138, 27.125], [-14.38, 3.608, 27.125], [-11.838, 12.884, 27.125], [-13.533, 10.354, 27.125], [-15.227, 7.824, 27.125], [-5.907, 5.294, 27.125], [-16.074, 12.04, 27.125], [-6.754, 9.511, 27.125], [-5.483, 3.186, 29.175], [-6.33, 7.403, 29.175], [-8.025, 4.873, 29.175], [-7.178, 11.619, 29.175], [-8.872, 9.089, 29.175], [-10.567, 6.559, 29.175], [-12.262, 4.03, 29.175], [-9.72, 13.305, 29.175], [-11.414, 10.776, 29.175], [-13.109, 8.246, 29.175], [-14.804, 5.716, 29.175], [-13.956, 12.462, 29.175], [-15.651, 9.932, 29.175]]}, "notes_on_the_results": {"warnings": ["The first layer's atoms have moved sideways against one another by 0.6 Å in rms, so that layer has turned or rearranged under the rest of the film, and the results are for that structure. In PET-MAD this placing takes 0.38 J/m² to part, against a median of 0.38 for all 16.", "The interface on the other reconstruction lies within 0.1 J/m² of this one, which is too near to tell which would form. It has a height of 1.65 Å. It has a barrier of 3.40 eV.", "The face's reconstructions come from short searches, so the film or the bare face may prefer yet another.", "To fit the cell, the film's area is enlarged by over 5%. The metal's surface energy is that strained film's. The comparison with measurements used unstrained ones, so it doesn't test this one.", "The work to part, the contact angle and any cap on the work of adhesion are the strained film's too. A thick film or a drop would shed the strain, and its values would need a less strained cell."]}, "run_times": ["search of a film's placings with PET-MAD (212 atoms): 525 s on 16 vCPUs (AMD EPYC).", "r²SCAN+rVV10 relaxation of a slab (212 atoms): 680 s on 60 vCPUs (AMD EPYC).", "r²SCAN+rVV10 relaxation of a slab, 5 runs (52 to 160 atoms): 72 to 3,320 s each on 16 vCPUs (AMD EPYC, Intel Xeon).", "r²SCAN+rVV10 single point of a bare slab, 2 runs (160 atoms): 85 to 131 s each on 32 vCPUs (AMD EPYC, Intel Xeon).", "r²SCAN+rVV10 single point of a bare film in the DFT code, 2 runs (52 atoms): 59 to 250 s each on 16 vCPUs (AMD EPYC, Intel Xeon).", "r²SCAN+rVV10 single point of a joined cell, 2 runs (212 atoms): 239 to 389 s each on 32 vCPUs (AMD EPYC, Intel Xeon).", "r²SCAN+rVV10 single point of a crystal (20 atoms): 16 s on 16 vCPUs (Intel Xeon).", "HSE06 single point of a crystal (20 atoms): 33 s on 16 vCPUs (AMD EPYC).", "search of a film's placings with PET-MAD (212 atoms): 381 s on 16 vCPUs (AMD EPYC).", "r²SCAN+rVV10 relaxation of a joined cell (212 atoms): 1,354 s on 32 vCPUs (Intel Xeon).", "r²SCAN+rVV10 relaxation of a bare slab, 2 runs (160 atoms): 135 to 749 s each on 32 vCPUs (Intel Xeon).", "r²SCAN+rVV10 relaxation of a bare film in the DFT code, 2 runs (52 atoms): 260 to 3,375 s each on 16 vCPUs (Intel Xeon).", "r²SCAN+rVV10 relaxation of a metal's crystal and slab, 2 runs (8 atoms): 26 to 34 s each on 16 vCPUs (AMD EPYC, Intel Xeon)."]}